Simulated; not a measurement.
{"formula": "SbOF", "space_group": "Pbca", "property": "refractive index and optical absorption", "method": {"name": "r²SCAN+rVV10 by independent particles, moved to HSE06's gap, without excitons, local fields, phonons or spin–orbit coupling", "program": "dft", "known_error": "In our tests on 54 crystals with direct gaps over 1.2 eV, it missed the refractive index measured below the gap by 3% on average, while Abbe numbers were about a quarter too high, and absorption near the edge was often only half the measured."}, "notes": ["Local fields would lower the index and the absorption most for light polarised perpendicular to its layers. In our tests on four layered semiconductors, that index less the one within the layers was 0.2 to 0.6 too high, so a large birefringence may be half the real one, and a small one many times too small or of the wrong sign. If p, d or f levels of Sb form a band edge, spin–orbit coupling mixes them, which can brighten a weak or forbidden transition, though not one that parity forbids, and can shrink the spread between polarisations.", "The remaining notes are on the crystal's structure and ground state.", "The gap in r²SCAN+rVV10 is typically 20 to 30% too narrow, by our tests."], "values": {"refractive_index_at_long_wavelengths": 1.95, "electronic_permittivity": 3.79, "refractive_index_at_589_nm": 2.0, "refractive_index_at_589_nm_by_polarisation": {"along a": 1.98, "along b": 1.97, "along c": 2.05}, "birefringence_at_long_wavelengths": 0.071, "birefringence_at_589_nm": 0.081, "abbe_number": 26, "onset_of_direct_absorption_at_1_per_μm_eV": 4.82, "onset_above_band_gap_eV": 0.46, "onset_of_direct_absorption_at_10_per_μm_eV": 5.08, "direct_absorption_at_589_nm_per_μm": 0, "efficiency_of_an_ideal_solar_cell_0.5_μm_thick_by_direct_absorption_percent": 0.0}, "structure": {"cell": {"a": 5.447, "b": 12.181, "c": 11.657}, "sites": [["Sb", "8c", 0.1826, 0.2104, 0.1452], ["Sb", "8c", 0.2215, 0.5079, 0.3871], ["O", "8c", 0.0702, 0.0858, 0.0463], ["O", "8c", 0.1276, 0.6247, 0.2631], ["F", "8c", -0.0037, 0.6911, 0.0535], ["F", "8c", -0.0009, 0.091, 0.8031]], "relaxed_in": "r²SCAN+rVV10", "starting_structure": "a calculated one from the Materials Project"}, "ground_state": {"method": "r²SCAN+rVV10", "program": "dft", "energy_above_hull_meV_per_atom": 0, "magnetic_order": "none"}, "notes_on_the_results": {"notes": ["Every transition is moved up by 0.74 eV, which makes the least direct gap 4.37 eV, as in HSE06. That is also its band gap.", "The transition across r²SCAN+rVV10's least direct gap, at Γ, is weak: its Kane energy 2|p|²/m is 0.12 eV, as a mean over polarisations (0.00 along a, 0.37 along b and 0.00 along c). The first transition at that point whose mean Kane energy is 1 eV or more lies 0.56 eV higher.", "Direct absorption that is under 1 per μm, but can still matter in a thick piece, begins at the least direct gap of 4.37 eV.", "Some polarisation reaches 1 per μm at 4.61 eV, and at 4.99 eV all of them do, a spread of 0.38 eV. By axis, it is first reached at 4.87 eV along a, 4.61 eV along b and 4.99 eV along c.", "Up to 11 eV, the mean ε₂, smoothed by 0.1 eV, has peaks of 5.2 at 6.1 eV and 5.2 at 8.3 eV.", "The onsets share the error of HSE06's gap. In our tests on crystals other than halides to which it gave 4 to 6 eV, HSE06 missed 14 measured band gaps by 0.4 eV on average, nearly always too narrow, and 28 edges of absorption by as much, either way."]}, "run_times": {"this_property": ["HSE06 single point with band energies (48 atoms, 8 k-points, bands at 4 k-points): 40 s on 32 vCPUs (AMD EPYC).", "r²SCAN+rVV10 single point with independent-particle optics (48 atoms, 24 k-points, 12-point k-mesh for the optics, 382 bands, k·p interpolation between the k-points): 80 s on 16 vCPUs (AMD EPYC).", "r²SCAN+rVV10 single point with independent-particle optics (48 atoms, 24 k-points, 1 k-point for the optics, 87 empty bands): 52 s on 16 vCPUs (AMD EPYC).", "Together these used 57 vCPU-minutes."]}}